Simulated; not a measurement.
{"material": "amorphous Lu₀.₆B₀.₄O₁.₅ on GaN", "family": "amorphous insulators on GaN and silicon carbide", "design": {"channel": "GaN", "host": "Lu", "guest": "B", "share": 0.4, "nitrogen": 0}, "what": "one periodic stack of amorphous Lu₀.₆B₀.₄O₁.₅ and GaN(0001), with two interfaces", "formula": "Ga120Lu28B18H18N120O78", "method": "Quenched from the melt with the learned potential PET-MAD, and partly relaxed in r²SCAN with the channel's inner planes held. The barriers use this stack's line-up, HSE06 edges for the channel, and dielectric-dependent PBE0 edges for the vibrating glass. The channel is two mirrored halves, whose backs are capped with hydrogen and face each other across a gap.", "check_against_measurements": {"summary": "Barriers for holes were compared with 18 photoemission values from three groups, mostly of simple oxides on GaN. A change of insulator within one group's values was 0.63 eV off, against 1.03 eV for predicting no change, but among the metal oxides alone it was hardly better than predicting no change. Barriers for electrons failed the same check (1.6 eV off, no better than no change), and oxynitrides, the interface's own dipole and the other properties are unchecked.", "properties": {"barrier for holes": {"bar": "missed, with an error in a change of 0.63 eV, where 0.5 was allowed and predicting no change gives 1.03", "least_change_taken_as_resolved": "0.65 eV"}}, "failed": {"barrier for electrons": "an error in a change of 1.63 eV, against a bar of 0.50 and 1.60 for predicting no change"}}, "known_limit": "Against 12 measured cases on GaN and SiC, ten of this method's conduction edges were within about 0.8 eV, as often high as low. MgO's was about 3 eV too low, and that of an oxide of Al and Ti 1.5 eV too high. So a change in the barrier for electrons between insulators was no better than predicting none.", "caveats": ["By our own rule, a cell is partly crystallised if its cations' strongest Bragg peak is over half a perfect crystal's. Glassy ones have 0.15 to 0.4 of it, and some lie between.", "The hybrid's gaps of these glasses can miss those of real films by about 2 eV either way. Silica's is 9.9 eV against a measured 8.9 (Afanas'ev and Stesmans, 2000), and MgO's barriers on GaN are 2.3 eV for holes and 0.1 for electrons, against a measured 1.2 and 2.8 (Supardan and colleagues, 2019)."], "quench_ps": 13.8, "partly_crystallised": false, "strongest_bragg_peak_of_the_cations": 0.197, "barriers_ev": {"electrons": 2.87, "holes": 0.764}, "r2scan_gap_at_one_k_point_ev": 1.756, "largest_force_left_ev_angstrom": 0.057, "structure_from_learned_potential": {"lattice_angstrom": [[9.567, 5.524, 0.0], [-9.567, 5.524, 0.0], [0.0, 0.0, 45.029]], "sites_fractional": [["Ga", 0.0061, 0.5011, 0.6195], ["Ga", 0.1639, 0.8313, 0.6222], ["Ga", 0.0003, 0.9872, 0.6205], ["Ga", 0.1618, 0.3227, 0.6215], ["Ga", 0.3375, 0.6636, 0.6218], ["Ga", 0.3316, 0.1692, 0.6206], ["Ga", 0.5011, 0.5055, 0.6227], ["Ga", 0.6745, 0.8459, 0.6272], ["Ga", 0.4994, 0.0031, 0.6247], ["Ga", 0.6673, 0.3362, 0.6231], ["Ga", 0.8336, 0.6633, 0.6201], ["Ga", 0.8376, 0.1757, 0.6219], ["N", 0.1741, 0.6701, 0.6087], ["N", 0.3319, 0.0001, 0.6095], ["N", 0.1627, 0.1581, 0.607], ["N", 0.3287, 0.4933, 0.6086], ["N", 0.5035, 0.836, 0.6107], ["N", 0.5001, 0.3374, 0.6088], ["N", 0.669, 0.6747, 0.6101], ["N", 0.8398, 0.0063, 0.6099], ["N", 0.6666, 0.1679, 0.6093], ["N", 0.8352, 0.4967, 0.6077], ["N", 0.0003, 0.8261, 0.6057], ["N", 0.0042, 0.3336, 0.6067], ["Ga", 0.1681, 0.6677, 0.565], ["Ga", 0.3333, 0.9997, 0.5656], ["Ga", 0.166, 0.1655, 0.5643], ["Ga", 0.3325, 0.4988, 0.5651], ["Ga", 0.5016, 0.8345, 0.5663], ["Ga", 0.5004, 0.3343, 0.5652], ["Ga", 0.6669, 0.6687, 0.5659], ["Ga", 0.8338, 0.0005, 0.5658], ["Ga", 0.6665, 0.1668, 0.5656], ["Ga", 0.8331, 0.4991, 0.5647], ["Ga", 0.0004, 0.8327, 0.5637], ["Ga", 0.0005, 0.3327, 0.5642], ["N", 0.0, 0.5, 0.5512], ["N", 0.1667, 0.8333, 0.5512], ["N", 0.0, 0.0, 0.5512], ["N", 0.1667, 0.3333, 0.5512], ["N", 0.3333, 0.6667, 0.5512], ["N", 0.3333, 0.1667, 0.5512], ["N", 0.5, 0.5, 0.5512], ["N", 0.6667, 0.8333, 0.5512], ["N", 0.5, 0.0, 0.5512], ["N", 0.6667, 0.3333, 0.5512], ["N", 0.8333, 0.6667, 0.5512], ["N", 0.8333, 0.1667, 0.5512], ["Ga", 0.0, 0.5, 0.5077], ["Ga", 0.1667, 0.8333, 0.5077], ["Ga", 0.0, 0.0, 0.5077], ["Ga", 0.1667, 0.3333, 0.5077], ["Ga", 0.3333, 0.6667, 0.5077], ["Ga", 0.3333, 0.1667, 0.5077], ["Ga", 0.5, 0.5, 0.5077], ["Ga", 0.6667, 0.8333, 0.5077], ["Ga", 0.5, 0.0, 0.5077], ["Ga", 0.6667, 0.3333, 0.5077], ["Ga", 0.8333, 0.6667, 0.5077], ["Ga", 0.8333, 0.1667, 0.5077], ["N", 0.1667, 0.6667, 0.4935], ["N", 0.3333, 1.0, 0.4935], ["N", 0.1667, 0.1667, 0.4935], ["N", 0.3333, 0.5, 0.4935], ["N", 0.5, 0.8333, 0.4935], ["N", 0.5, 0.3333, 0.4935], ["N", 0.6667, 0.6667, 0.4935], ["N", 0.8333, 1.0, 0.4935], ["N", 0.6667, 0.1667, 0.4935], ["N", 0.8333, 0.5, 0.4935], ["N", 0.0, 0.8333, 0.4935], ["N", 1.0, 0.3333, 0.4935], ["Ga", 0.1667, 0.6667, 0.4501], ["Ga", 0.3333, 1.0, 0.4501], ["Ga", 0.1667, 0.1667, 0.4501], ["Ga", 0.3333, 0.5, 0.4501], ["Ga", 0.5, 0.8333, 0.4501], ["Ga", 0.5, 0.3333, 0.4501], ["Ga", 0.6667, 0.6667, 0.4501], ["Ga", 0.8333, 1.0, 0.4501], ["Ga", 0.6667, 0.1667, 0.4501], ["Ga", 0.8333, 0.5, 0.4501], ["Ga", 0.0, 0.8333, 0.4501], ["Ga", 1.0, 0.3333, 0.4501], ["N", 0.0, 0.5, 0.4359], ["N", 0.1667, 0.8333, 0.4359], ["N", 0.0, 0.0, 0.4359], ["N", 0.1667, 0.3333, 0.4359], ["N", 0.3333, 0.6667, 0.4359], ["N", 0.3333, 0.1667, 0.4359], ["N", 0.5, 0.5, 0.4359], ["N", 0.6667, 0.8333, 0.4359], ["N", 0.5, 0.0, 0.4359], ["N", 0.6667, 0.3333, 0.4359], ["N", 0.8333, 0.6667, 0.4359], ["N", 0.8333, 0.1667, 0.4359], ["Ga", 0.0, 0.5, 0.3924], ["Ga", 0.1667, 0.8333, 0.3924], ["Ga", 0.0, 0.0, 0.3924], ["Ga", 0.1667, 0.3333, 0.3924], ["Ga", 0.3333, 0.6667, 0.3924], ["Ga", 0.3333, 0.1667, 0.3924], ["Ga", 0.5, 0.5, 0.3924], ["Ga", 0.6667, 0.8333, 0.3924], ["Ga", 0.5, 0.0, 0.3924], ["Ga", 0.6667, 0.3333, 0.3924], ["Ga", 0.8333, 0.6667, 0.3924], ["Ga", 0.8333, 0.1667, 0.3924], ["N", 0.1667, 0.6667, 0.3782], ["N", 0.3333, 1.0, 0.3782], ["N", 0.1667, 0.1667, 0.3782], ["N", 0.3333, 0.5, 0.3782], ["N", 0.5, 0.8333, 0.3782], ["N", 0.5, 0.3333, 0.3782], ["N", 0.6667, 0.6667, 0.3782], ["N", 0.8333, 1.0, 0.3782], ["N", 0.6667, 0.1667, 0.3782], ["N", 0.8333, 0.5, 0.3782], ["N", 0.0, 0.8333, 0.3782], ["N", 1.0, 0.3333, 0.3782], ["H", 0.3333, 1.0, 0.3555], ["H", 0.1667, 0.1667, 0.3555], ["H", 0.3333, 0.5, 0.3555], ["H", 0.5, 0.8333, 0.3555], ["H", 0.6667, 0.6667, 0.3555], ["H", 0.6667, 0.1667, 0.3555], ["H", 0.8333, 0.5, 0.3555], ["H", 0.0, 0.8333, 0.3555], ["H", 1.0, 0.3333, 0.3555], ["Ga", 0.9997, 0.5009, 0.002], ["Ga", 0.1672, 0.84, 0.0026], ["Ga", 0.0008, 0.0019, 0.9982], ["Ga", 0.166, 0.3337, 0.0009], ["Ga", 0.3301, 0.6623, 0.002], ["Ga", 0.3396, 0.1743, 0.002], ["Ga", 0.5019, 0.4971, 0.9983], ["Ga", 0.6634, 0.8313, 0.9973], ["Ga", 0.4972, 0.9954, 0.0033], ["Ga", 0.6689, 0.3343, 0.0013], ["Ga", 0.835, 0.6654, 0.9995], ["Ga", 0.8302, 0.1651, 0.9979], ["N", 0.1662, 0.6692, 0.0151], ["N", 0.3359, 0.0064, 0.0161], ["N", 0.1666, 0.1678, 0.0138], ["N", 0.3349, 0.4975, 0.014], ["N", 0.4985, 0.8259, 0.0148], ["N", 0.5052, 0.3371, 0.0155], ["N", 0.6662, 0.6663, 0.0124], ["N", 0.8309, 0.9981, 0.0122], ["N", 0.667, 0.1651, 0.0146], ["N", 0.8352, 0.5005, 0.0151], ["N", 0.9972, 0.8358, 0.0144], ["N", 0.9972, 0.3309, 0.0142], ["Ga", 0.1666, 0.6671, 0.0584], ["Ga", 0.3339, 0.0013, 0.0588], ["Ga", 0.1661, 0.1663, 0.0576], ["Ga", 0.3342, 0.4994, 0.0577], ["Ga", 0.5006, 0.8319, 0.0581], ["Ga", 0.501, 0.3343, 0.0582], ["Ga", 0.6664, 0.6667, 0.0566], ["Ga", 0.8328, 0.9996, 0.0565], ["Ga", 0.6677, 0.167, 0.0578], ["Ga", 0.8336, 0.5004, 0.0582], ["Ga", 0.999, 0.8338, 0.0576], ["Ga", 0.999, 0.3322, 0.0577], ["N", 0.0, 0.5, 0.0719], ["N", 0.1667, 0.8333, 0.0719], ["N", 0.0, 0.0, 0.0719], ["N", 0.1667, 0.3333, 0.0719], ["N", 0.3333, 0.6667, 0.0719], ["N", 0.3333, 0.1667, 0.0719], ["N", 0.5, 0.5, 0.0719], ["N", 0.6667, 0.8333, 0.0719], ["N", 0.5, 0.0, 0.0719], ["N", 0.6667, 0.3333, 0.0719], ["N", 0.8333, 0.6667, 0.0719], ["N", 0.8333, 0.1667, 0.0719], ["Ga", 0.0, 0.5, 0.1154], ["Ga", 0.1667, 0.8333, 0.1154], ["Ga", 0.0, 0.0, 0.1154], ["Ga", 0.1667, 0.3333, 0.1154], ["Ga", 0.3333, 0.6667, 0.1154], ["Ga", 0.3333, 0.1667, 0.1154], ["Ga", 0.5, 0.5, 0.1154], ["Ga", 0.6667, 0.8333, 0.1154], ["Ga", 0.5, 0.0, 0.1154], ["Ga", 0.6667, 0.3333, 0.1154], ["Ga", 0.8333, 0.6667, 0.1154], ["Ga", 0.8333, 0.1667, 0.1154], ["N", 0.1667, 0.6667, 0.1296], ["N", 0.3333, 1.0, 0.1296], ["N", 0.1667, 0.1667, 0.1296], ["N", 0.3333, 0.5, 0.1296], ["N", 0.5, 0.8333, 0.1296], ["N", 0.5, 0.3333, 0.1296], ["N", 0.6667, 0.6667, 0.1296], ["N", 0.8333, 1.0, 0.1296], ["N", 0.6667, 0.1667, 0.1296], ["N", 0.8333, 0.5, 0.1296], ["N", 0.0, 0.8333, 0.1296], ["N", 1.0, 0.3333, 0.1296], ["Ga", 0.1667, 0.6667, 0.173], ["Ga", 0.3333, 1.0, 0.173], ["Ga", 0.1667, 0.1667, 0.173], ["Ga", 0.3333, 0.5, 0.173], ["Ga", 0.5, 0.8333, 0.173], ["Ga", 0.5, 0.3333, 0.173], ["Ga", 0.6667, 0.6667, 0.173], ["Ga", 0.8333, 1.0, 0.173], ["Ga", 0.6667, 0.1667, 0.173], ["Ga", 0.8333, 0.5, 0.173], ["Ga", 0.0, 0.8333, 0.173], ["Ga", 1.0, 0.3333, 0.173], ["N", 0.0, 0.5, 0.1873], ["N", 0.1667, 0.8333, 0.1873], ["N", 0.0, 0.0, 0.1873], ["N", 0.1667, 0.3333, 0.1873], ["N", 0.3333, 0.6667, 0.1873], ["N", 0.3333, 0.1667, 0.1873], ["N", 0.5, 0.5, 0.1873], ["N", 0.6667, 0.8333, 0.1873], ["N", 0.5, 0.0, 0.1873], ["N", 0.6667, 0.3333, 0.1873], ["N", 0.8333, 0.6667, 0.1873], ["N", 0.8333, 0.1667, 0.1873], ["Ga", 0.0, 0.5, 0.2307], ["Ga", 0.1667, 0.8333, 0.2307], ["Ga", 0.0, 0.0, 0.2307], ["Ga", 0.1667, 0.3333, 0.2307], ["Ga", 0.3333, 0.6667, 0.2307], ["Ga", 0.3333, 0.1667, 0.2307], ["Ga", 0.5, 0.5, 0.2307], ["Ga", 0.6667, 0.8333, 0.2307], ["Ga", 0.5, 0.0, 0.2307], ["Ga", 0.6667, 0.3333, 0.2307], ["Ga", 0.8333, 0.6667, 0.2307], ["Ga", 0.8333, 0.1667, 0.2307], ["N", 0.1667, 0.6667, 0.2449], ["N", 0.3333, 1.0, 0.2449], ["N", 0.1667, 0.1667, 0.2449], ["N", 0.3333, 0.5, 0.2449], ["N", 0.5, 0.8333, 0.2449], ["N", 0.5, 0.3333, 0.2449], ["N", 0.6667, 0.6667, 0.2449], ["N", 0.8333, 1.0, 0.2449], ["N", 0.6667, 0.1667, 0.2449], ["N", 0.8333, 0.5, 0.2449], ["N", 0.0, 0.8333, 0.2449], ["N", 1.0, 0.3333, 0.2449], ["H", 0.3333, 1.0, 0.2676], ["H", 0.1667, 0.1667, 0.2676], ["H", 0.3333, 0.5, 0.2676], ["H", 0.5, 0.8333, 0.2676], ["H", 0.6667, 0.6667, 0.2676], ["H", 0.6667, 0.1667, 0.2676], ["H", 0.8333, 0.5, 0.2676], ["H", 0.0, 0.8333, 0.2676], ["H", 1.0, 0.3333, 0.2676], ["O", 0.7258, 0.9646, 0.7638], ["O", 0.6556, 0.3584, 0.663], ["Lu", 0.452, 0.1562, 0.8772], ["O", 0.7608, 0.2247, 0.7746], ["O", 0.1185, 0.7992, 0.663], ["Lu", 0.9221, 0.0613, 0.6846], ["B", 0.8299, 0.5546, 0.768], ["O", 0.9003, 0.9216, 0.7237], ["O", 0.4125, 0.945, 0.7606], ["O", 0.3477, 0.1404, 0.7349], ["Lu", 0.6278, 0.1481, 0.9386], ["O", 0.3294, 0.7099, 0.8084], ["O", 0.8211, 0.4643, 0.7459], ["O", 0.3963, 0.0384, 0.9172], ["Lu", 0.5312, 0.532, 0.7483], ["Lu", 0.4412, 0.6227, 0.8315], ["B", 0.3467, 0.8758, 0.7362], ["B", 0.9842, 0.7935, 0.6708], ["O", 0.0298, 0.4995, 0.959], ["O", 0.3981, 0.5589, 0.7078], ["O", 0.4068, 0.82, 0.7165], ["O", 0.3533, 0.2171, 0.961], ["O", 0.8245, 0.1109, 0.7202], ["O", 0.4958, 0.4685, 0.9576], ["O", 0.2857, 0.4162, 0.7471], ["O", 0.0706, 0.3446, 0.8941], ["B", 0.9289, 0.3663, 0.674], ["O", 0.0671, 0.4469, 0.7822], ["Lu", 0.041, 0.73, 0.8739], ["O", 0.0592, 0.1794, 0.8254], ["Lu", 0.1231, 0.9742, 0.7334], ["O", 0.3219, 0.1823, 0.8448], ["Lu", 0.5089, 0.8419, 0.7824], ["O", 0.9586, 0.1591, 0.7636], ["B", 0.4128, 0.5818, 0.6772], ["O", 0.1952, 0.1095, 0.7745], ["Lu", 0.1222, 0.0071, 0.8235], ["O", 0.0678, 0.8466, 0.9125], ["O", 0.8913, 0.9914, 0.902], ["Lu", 0.1997, 0.6877, 0.6925], ["O", 0.6465, 0.7155, 0.9096], ["B", 0.7319, 0.2441, 0.8035], ["O", 0.0184, 0.0249, 0.9569], ["Lu", 0.5841, 0.5211, 0.8872], ["B", 0.2005, 0.1927, 0.6752], ["B", 0.4398, 0.3404, 0.9445], ["O", 0.9962, 0.9243, 0.8635], ["O", 0.7021, 0.5334, 0.7788], ["O", 0.1601, 0.5045, 0.7186], ["O", 0.4907, 0.5395, 0.6626], ["O", 0.2132, 0.8406, 0.7269], ["Lu", 0.8205, 0.689, 0.8149], ["O", 0.6218, 0.5895, 0.8372], ["O", 0.4919, 0.0292, 0.6647], ["Lu", 0.5996, 0.2645, 0.7554], ["Lu", 0.8481, 0.0554, 0.8078], ["O", 0.1509, 0.3691, 0.959], ["O", 0.9095, 0.9021, 0.8047], ["O", 0.7286, 0.6715, 0.7207], ["O", 0.3438, 0.6463, 0.6642], ["B", 0.834, 0.067, 0.7487], ["O", 0.1219, 0.486, 0.8509], ["O", 0.9032, 0.5752, 0.8387], ["O", 0.6006, 0.3577, 0.8615], ["O", 0.4562, 0.3243, 0.9147], ["B", 0.6008, 0.7783, 0.9283], ["Lu", 0.4873, 0.2082, 0.6899], ["B", 0.3246, 0.1877, 0.7611], ["Lu", 0.1106, 0.6242, 0.8117], ["O", 0.9832, 0.9231, 0.6609], ["O", 0.2926, 0.7554, 0.8918], ["O", 0.1314, 0.2529, 0.6613], ["O", 0.9655, 0.7708, 0.7042], ["O", 0.0, 0.5176, 0.8914], ["O", 0.5283, 0.6618, 0.7815], ["Lu", 0.1589, 0.3199, 0.7876], ["Lu", 0.3195, 0.8295, 0.9382], ["O", 0.5345, 0.0382, 0.8577], ["O", 0.3912, 0.5002, 0.8728], ["O", 0.8625, 0.667, 0.6601], ["O", 0.1335, 0.1291, 0.8952], ["O", 0.6227, 0.2695, 0.8058], ["Lu", 0.9892, 0.181, 0.9298], ["Lu", 0.8006, 0.3766, 0.8605], ["O", 0.8695, 0.2294, 0.6629], ["O", 0.2783, 0.6229, 0.9603], ["O", 0.8219, 0.1631, 0.9563], ["O", 0.9512, 0.6564, 0.7794], ["B", 0.0718, 0.4554, 0.8795], ["O", 0.6663, 0.8207, 0.9553], ["Lu", 0.7688, 0.5097, 0.6978], ["O", 0.3253, 0.4114, 0.8174], ["B", 0.8525, 0.786, 0.717], ["O", 0.6809, 0.3332, 0.9607], ["O", 0.4975, 0.8071, 0.9177], ["O", 0.4322, 0.306, 0.7736], ["B", 0.1546, 0.4966, 0.9578], ["O", 0.572, 0.3886, 0.7192], ["O", 0.4961, 0.9662, 0.9638], ["B", 0.2723, 0.4904, 0.7252], ["Lu", 0.6011, 0.9854, 0.698], ["Lu", 0.2091, 0.3144, 0.8611], ["O", 0.8502, 0.6498, 0.9597], ["O", 0.8865, 0.393, 0.6999], ["B", 0.5547, 0.9361, 0.8485], ["O", 0.8159, 0.6085, 0.8985], ["O", 0.1341, 0.8219, 0.8311], ["O", 0.7074, 0.9178, 0.6661], ["O", 0.1419, 0.1279, 0.7012], ["B", 0.4241, 0.783, 0.8902], ["Lu", 0.8591, 0.7925, 0.9275], ["Lu", 0.9404, 0.3525, 0.7449], ["O", 0.0317, 0.4851, 0.6597], ["B", 0.0052, 0.0105, 0.886], ["O", 0.5023, 0.8076, 0.8644], ["Lu", 0.8499, 0.4842, 0.9316], ["Lu", 0.2061, 0.0378, 0.9336], ["O", 0.6012, 0.1531, 0.7181], ["Lu", 0.4986, 0.3649, 0.8211], ["O", 0.1929, 0.8803, 0.9635], ["O", 0.6247, 0.9333, 0.823], ["O", 0.8075, 0.2371, 0.8266], ["O", 0.7354, 0.2872, 0.9036], ["O", 0.3107, 0.1871, 0.6622]]}, "structure_after_r2scan": {"lattice_angstrom": [[9.567, 5.524, 0.0], [-9.567, 5.524, 0.0], [0.0, 0.0, 45.029]], "sites_fractional": [["Ga", 0.0057, 0.5015, 0.6199], ["Ga", 0.1631, 0.8315, 0.6228], ["Ga", 0.9993, 0.9867, 0.621], ["Ga", 0.161, 0.3236, 0.6216], ["Ga", 0.3367, 0.6643, 0.6225], ["Ga", 0.3303, 0.1693, 0.6212], ["Ga", 0.5002, 0.5058, 0.6231], ["Ga", 0.6737, 0.8461, 0.6275], ["Ga", 0.4984, 0.0028, 0.6254], ["Ga", 0.6661, 0.3361, 0.6237], ["Ga", 0.8327, 0.6631, 0.6204], ["Ga", 0.8367, 0.1758, 0.6222], ["N", 0.1736, 0.6707, 0.6088], ["N", 0.331, 0.0006, 0.6097], ["N", 0.1618, 0.1585, 0.6071], ["N", 0.3281, 0.4944, 0.6087], ["N", 0.5028, 0.836, 0.6108], ["N", 0.4989, 0.3375, 0.609], ["N", 0.6683, 0.6745, 0.6101], ["N", 0.8393, 0.0066, 0.6098], ["N", 0.6655, 0.1677, 0.6095], ["N", 0.8346, 0.4966, 0.6078], ["N", 0.9998, 0.826, 0.6059], ["N", 0.0034, 0.3341, 0.6067], ["Ga", 0.1682, 0.6679, 0.5653], ["Ga", 0.3332, 0.9998, 0.5659], ["Ga", 0.1659, 0.1655, 0.5645], ["Ga", 0.3324, 0.499, 0.5654], ["Ga", 0.5014, 0.8345, 0.5666], ["Ga", 0.5002, 0.3344, 0.5656], ["Ga", 0.6668, 0.6688, 0.5662], ["Ga", 0.8338, 0.0007, 0.566], ["Ga", 0.6662, 0.1668, 0.566], ["Ga", 0.833, 0.4991, 0.565], ["Ga", 0.0004, 0.8326, 0.5639], ["Ga", 0.0004, 0.3328, 0.5644], ["N", 0.0, 0.5, 0.5512], ["N", 0.1667, 0.8333, 0.5512], ["N", 0.0, 0.0, 0.5512], ["N", 0.1667, 0.3333, 0.5512], ["N", 0.3333, 0.6667, 0.5512], ["N", 0.3333, 0.1667, 0.5512], ["N", 0.5, 0.5, 0.5512], ["N", 0.6667, 0.8333, 0.5512], ["N", 0.5, 0.0, 0.5512], ["N", 0.6667, 0.3333, 0.5512], ["N", 0.8333, 0.6667, 0.5512], ["N", 0.8333, 0.1667, 0.5512], ["Ga", 0.0, 0.5, 0.5077], ["Ga", 0.1667, 0.8333, 0.5077], ["Ga", 0.0, 0.0, 0.5077], ["Ga", 0.1667, 0.3333, 0.5077], ["Ga", 0.3333, 0.6667, 0.5077], ["Ga", 0.3333, 0.1667, 0.5077], ["Ga", 0.5, 0.5, 0.5077], ["Ga", 0.6667, 0.8333, 0.5077], ["Ga", 0.5, 0.0, 0.5077], ["Ga", 0.6667, 0.3333, 0.5077], ["Ga", 0.8333, 0.6667, 0.5077], ["Ga", 0.8333, 0.1667, 0.5077], ["N", 0.1667, 0.6667, 0.4935], ["N", 0.3333, 1.0, 0.4935], ["N", 0.1667, 0.1667, 0.4935], ["N", 0.3333, 0.5, 0.4935], ["N", 0.5, 0.8333, 0.4935], ["N", 0.5, 0.3333, 0.4935], ["N", 0.6667, 0.6667, 0.4935], ["N", 0.8333, 1.0, 0.4935], ["N", 0.6667, 0.1667, 0.4935], ["N", 0.8333, 0.5, 0.4935], ["N", 0.0, 0.8333, 0.4935], ["N", 1.0, 0.3333, 0.4935], ["Ga", 0.1667, 0.6667, 0.4501], ["Ga", 0.3333, 1.0, 0.4501], ["Ga", 0.1667, 0.1667, 0.4501], ["Ga", 0.3333, 0.5, 0.4501], ["Ga", 0.5, 0.8333, 0.4501], ["Ga", 0.5, 0.3333, 0.4501], ["Ga", 0.6667, 0.6667, 0.4501], ["Ga", 0.8333, 1.0, 0.4501], ["Ga", 0.6667, 0.1667, 0.4501], ["Ga", 0.8333, 0.5, 0.4501], ["Ga", 0.0, 0.8333, 0.4501], ["Ga", 1.0, 0.3333, 0.4501], ["N", 0.0, 0.5, 0.4359], ["N", 0.1667, 0.8333, 0.4359], ["N", 0.0, 0.0, 0.4359], ["N", 0.1667, 0.3333, 0.4359], ["N", 0.3333, 0.6667, 0.4359], ["N", 0.3333, 0.1667, 0.4359], ["N", 0.5, 0.5, 0.4359], ["N", 0.6667, 0.8333, 0.4359], ["N", 0.5, 0.0, 0.4359], ["N", 0.6667, 0.3333, 0.4359], ["N", 0.8333, 0.6667, 0.4359], ["N", 0.8333, 0.1667, 0.4359], ["Ga", 0.0, 0.5, 0.3924], ["Ga", 0.1667, 0.8333, 0.3924], ["Ga", 0.0, 0.0, 0.3924], ["Ga", 0.1667, 0.3333, 0.3924], ["Ga", 0.3333, 0.6667, 0.3924], ["Ga", 0.3333, 0.1667, 0.3924], ["Ga", 0.5, 0.5, 0.3924], ["Ga", 0.6667, 0.8333, 0.3924], ["Ga", 0.5, 0.0, 0.3924], ["Ga", 0.6667, 0.3333, 0.3924], ["Ga", 0.8333, 0.6667, 0.3924], ["Ga", 0.8333, 0.1667, 0.3924], ["N", 0.1667, 0.6667, 0.3782], ["N", 0.3333, 1.0, 0.3782], ["N", 0.1667, 0.1667, 0.3782], ["N", 0.3333, 0.5, 0.3782], ["N", 0.5, 0.8333, 0.3782], ["N", 0.5, 0.3333, 0.3782], ["N", 0.6667, 0.6667, 0.3782], ["N", 0.8333, 1.0, 0.3782], ["N", 0.6667, 0.1667, 0.3782], ["N", 0.8333, 0.5, 0.3782], ["N", 0.0, 0.8333, 0.3782], ["N", 1.0, 0.3333, 0.3782], ["H", 0.3333, 1.0, 0.3555], ["H", 0.1667, 0.1667, 0.3555], ["H", 0.3333, 0.5, 0.3555], ["H", 0.5, 0.8333, 0.3555], ["H", 0.6667, 0.6667, 0.3555], ["H", 0.6667, 0.1667, 0.3555], ["H", 0.8333, 0.5, 0.3555], ["H", 0.0, 0.8333, 0.3555], ["H", 1.0, 0.3333, 0.3555], ["Ga", 0.9986, 0.5007, 0.002], ["Ga", 0.1668, 0.8406, 0.0027], ["Ga", 0.0001, 0.0015, 0.9981], ["Ga", 0.1653, 0.3334, 0.0007], ["Ga", 0.3294, 0.6626, 0.0017], ["Ga", 0.339, 0.1742, 0.0019], ["Ga", 0.5011, 0.4971, 0.9985], ["Ga", 0.6621, 0.8311, 0.9972], ["Ga", 0.4959, 0.9948, 0.0031], ["Ga", 0.6677, 0.3335, 0.0012], ["Ga", 0.8339, 0.665, 0.9995], ["Ga", 0.8292, 0.1644, 0.9981], ["N", 0.1654, 0.6693, 0.0151], ["N", 0.3361, 0.0072, 0.0164], ["N", 0.1662, 0.1681, 0.0138], ["N", 0.3339, 0.4978, 0.014], ["N", 0.4975, 0.8256, 0.0148], ["N", 0.5048, 0.3373, 0.0157], ["N", 0.6655, 0.6664, 0.0126], ["N", 0.8301, 0.9975, 0.0124], ["N", 0.6661, 0.1644, 0.0147], ["N", 0.8342, 0.4999, 0.0151], ["N", 0.9964, 0.8356, 0.0145], ["N", 0.9967, 0.3309, 0.0143], ["Ga", 0.1666, 0.6672, 0.0582], ["Ga", 0.3341, 0.0015, 0.0587], ["Ga", 0.166, 0.1664, 0.0574], ["Ga", 0.334, 0.4994, 0.0575], ["Ga", 0.5005, 0.8319, 0.0579], ["Ga", 0.501, 0.3343, 0.0581], ["Ga", 0.6663, 0.6668, 0.0564], ["Ga", 0.8326, 0.9994, 0.0563], ["Ga", 0.6674, 0.1668, 0.0576], ["Ga", 0.8334, 0.5003, 0.058], ["Ga", 0.9987, 0.8338, 0.0575], ["Ga", 0.9989, 0.3322, 0.0576], ["N", 0.0, 0.5, 0.0719], ["N", 0.1667, 0.8333, 0.0719], ["N", 0.0, 0.0, 0.0719], ["N", 0.1667, 0.3333, 0.0719], ["N", 0.3333, 0.6667, 0.0719], ["N", 0.3333, 0.1667, 0.0719], ["N", 0.5, 0.5, 0.0719], ["N", 0.6667, 0.8333, 0.0719], ["N", 0.5, 0.0, 0.0719], ["N", 0.6667, 0.3333, 0.0719], ["N", 0.8333, 0.6667, 0.0719], ["N", 0.8333, 0.1667, 0.0719], ["Ga", 0.0, 0.5, 0.1154], ["Ga", 0.1667, 0.8333, 0.1154], ["Ga", 0.0, 0.0, 0.1154], ["Ga", 0.1667, 0.3333, 0.1154], ["Ga", 0.3333, 0.6667, 0.1154], ["Ga", 0.3333, 0.1667, 0.1154], ["Ga", 0.5, 0.5, 0.1154], ["Ga", 0.6667, 0.8333, 0.1154], ["Ga", 0.5, 0.0, 0.1154], ["Ga", 0.6667, 0.3333, 0.1154], ["Ga", 0.8333, 0.6667, 0.1154], ["Ga", 0.8333, 0.1667, 0.1154], ["N", 0.1667, 0.6667, 0.1296], ["N", 0.3333, 1.0, 0.1296], ["N", 0.1667, 0.1667, 0.1296], ["N", 0.3333, 0.5, 0.1296], ["N", 0.5, 0.8333, 0.1296], ["N", 0.5, 0.3333, 0.1296], ["N", 0.6667, 0.6667, 0.1296], ["N", 0.8333, 1.0, 0.1296], ["N", 0.6667, 0.1667, 0.1296], ["N", 0.8333, 0.5, 0.1296], ["N", 0.0, 0.8333, 0.1296], ["N", 1.0, 0.3333, 0.1296], ["Ga", 0.1667, 0.6667, 0.173], ["Ga", 0.3333, 1.0, 0.173], ["Ga", 0.1667, 0.1667, 0.173], ["Ga", 0.3333, 0.5, 0.173], ["Ga", 0.5, 0.8333, 0.173], ["Ga", 0.5, 0.3333, 0.173], ["Ga", 0.6667, 0.6667, 0.173], ["Ga", 0.8333, 1.0, 0.173], ["Ga", 0.6667, 0.1667, 0.173], ["Ga", 0.8333, 0.5, 0.173], ["Ga", 0.0, 0.8333, 0.173], ["Ga", 1.0, 0.3333, 0.173], ["N", 0.0, 0.5, 0.1873], ["N", 0.1667, 0.8333, 0.1873], ["N", 0.0, 0.0, 0.1873], ["N", 0.1667, 0.3333, 0.1873], ["N", 0.3333, 0.6667, 0.1873], ["N", 0.3333, 0.1667, 0.1873], ["N", 0.5, 0.5, 0.1873], ["N", 0.6667, 0.8333, 0.1873], ["N", 0.5, 0.0, 0.1873], ["N", 0.6667, 0.3333, 0.1873], ["N", 0.8333, 0.6667, 0.1873], ["N", 0.8333, 0.1667, 0.1873], ["Ga", 0.0, 0.5, 0.2307], ["Ga", 0.1667, 0.8333, 0.2307], ["Ga", 0.0, 0.0, 0.2307], ["Ga", 0.1667, 0.3333, 0.2307], ["Ga", 0.3333, 0.6667, 0.2307], ["Ga", 0.3333, 0.1667, 0.2307], ["Ga", 0.5, 0.5, 0.2307], ["Ga", 0.6667, 0.8333, 0.2307], ["Ga", 0.5, 0.0, 0.2307], ["Ga", 0.6667, 0.3333, 0.2307], ["Ga", 0.8333, 0.6667, 0.2307], ["Ga", 0.8333, 0.1667, 0.2307], ["N", 0.1667, 0.6667, 0.2449], ["N", 0.3333, 1.0, 0.2449], ["N", 0.1667, 0.1667, 0.2449], ["N", 0.3333, 0.5, 0.2449], ["N", 0.5, 0.8333, 0.2449], ["N", 0.5, 0.3333, 0.2449], ["N", 0.6667, 0.6667, 0.2449], ["N", 0.8333, 1.0, 0.2449], ["N", 0.6667, 0.1667, 0.2449], ["N", 0.8333, 0.5, 0.2449], ["N", 0.0, 0.8333, 0.2449], ["N", 1.0, 0.3333, 0.2449], ["H", 0.3333, 1.0, 0.2676], ["H", 0.1667, 0.1667, 0.2676], ["H", 0.3333, 0.5, 0.2676], ["H", 0.5, 0.8333, 0.2676], ["H", 0.6667, 0.6667, 0.2676], ["H", 0.6667, 0.1667, 0.2676], ["H", 0.8333, 0.5, 0.2676], ["H", 0.0, 0.8333, 0.2676], ["H", 1.0, 0.3333, 0.2676], ["O", 0.7197, 0.9634, 0.763], ["O", 0.6523, 0.3568, 0.6633], ["Lu", 0.4518, 0.1558, 0.8769], ["O", 0.7606, 0.2245, 0.7745], ["O", 0.1172, 0.7995, 0.6635], ["Lu", 0.9197, 0.0641, 0.6846], ["B", 0.828, 0.5529, 0.7681], ["O", 0.896, 0.922, 0.7235], ["O", 0.4036, 0.9508, 0.7625], ["O", 0.3432, 0.1413, 0.7338], ["Lu", 0.6234, 0.1446, 0.9382], ["O", 0.3266, 0.71, 0.8085], ["O", 0.82, 0.4636, 0.7459], ["O", 0.3945, 0.0385, 0.9172], ["Lu", 0.5301, 0.5316, 0.7485], ["Lu", 0.4404, 0.6217, 0.8308], ["B", 0.3408, 0.8787, 0.7381], ["B", 0.9824, 0.794, 0.671], ["O", 0.0249, 0.4967, 0.9594], ["O", 0.3967, 0.5604, 0.708], ["O", 0.4032, 0.82, 0.7197], ["O", 0.3539, 0.2169, 0.9612], ["O", 0.8229, 0.1128, 0.7201], ["O", 0.4945, 0.4685, 0.9581], ["O", 0.2848, 0.4134, 0.747], ["O", 0.0675, 0.3407, 0.8942], ["B", 0.929, 0.3678, 0.674], ["O", 0.0665, 0.4433, 0.782], ["Lu", 0.0464, 0.7286, 0.8743], ["O", 0.0568, 0.1755, 0.8256], ["Lu", 0.1191, 0.9765, 0.7332], ["O", 0.3207, 0.181, 0.8448], ["Lu", 0.5022, 0.8406, 0.7815], ["O", 0.9548, 0.1546, 0.7636], ["B", 0.4109, 0.5846, 0.6775], ["O", 0.1942, 0.1096, 0.7743], ["Lu", 0.1243, 0.0046, 0.8233], ["O", 0.0712, 0.8427, 0.9134], ["O", 0.8912, 0.9901, 0.9018], ["Lu", 0.1957, 0.687, 0.6939], ["O", 0.6442, 0.7146, 0.9098], ["B", 0.7317, 0.2421, 0.8036], ["O", 0.0177, 0.0262, 0.9571], ["Lu", 0.583, 0.5217, 0.8868], ["B", 0.1978, 0.1947, 0.6752], ["B", 0.4407, 0.341, 0.9448], ["O", 0.0026, 0.9254, 0.8641], ["O", 0.7009, 0.535, 0.7786], ["O", 0.1581, 0.5028, 0.7191], ["O", 0.4878, 0.542, 0.6626], ["O", 0.2081, 0.8411, 0.7278], ["Lu", 0.822, 0.6866, 0.8157], ["O", 0.6206, 0.5878, 0.8372], ["O", 0.4862, 0.023, 0.6654], ["Lu", 0.5983, 0.263, 0.7557], ["Lu", 0.8455, 0.0507, 0.8077], ["O", 0.1471, 0.3674, 0.9592], ["O", 0.9099, 0.8997, 0.8053], ["O", 0.7254, 0.6715, 0.7206], ["O", 0.3433, 0.6517, 0.665], ["B", 0.8302, 0.0658, 0.7485], ["O", 0.1175, 0.4826, 0.8512], ["O", 0.9038, 0.5724, 0.8397], ["O", 0.6007, 0.357, 0.8618], ["O", 0.459, 0.326, 0.9152], ["B", 0.5964, 0.7762, 0.9283], ["Lu", 0.4825, 0.2056, 0.6907], ["B", 0.3233, 0.1875, 0.7606], ["Lu", 0.1068, 0.6174, 0.8118], ["O", 0.9817, 0.9239, 0.6611], ["O", 0.287, 0.7519, 0.8914], ["O", 0.131, 0.2568, 0.6612], ["O", 0.963, 0.7717, 0.7043], ["O", 0.9994, 0.515, 0.8925], ["O", 0.5227, 0.6607, 0.7811], ["Lu", 0.1572, 0.3153, 0.7875], ["Lu", 0.3133, 0.8291, 0.9375], ["O", 0.535, 0.037, 0.8584], ["O", 0.3899, 0.4987, 0.8727], ["O", 0.8609, 0.6672, 0.6604], ["O", 0.1335, 0.1296, 0.8958], ["O", 0.6245, 0.2704, 0.8063], ["Lu", 0.9851, 0.1797, 0.9296], ["Lu", 0.7996, 0.3722, 0.8603], ["O", 0.8698, 0.2307, 0.6629], ["O", 0.2732, 0.6219, 0.9605], ["O", 0.8184, 0.1592, 0.9568], ["O", 0.9492, 0.6503, 0.7804], ["B", 0.0684, 0.4517, 0.8798], ["O", 0.6615, 0.8188, 0.9556], ["Lu", 0.7675, 0.509, 0.6981], ["O", 0.3232, 0.409, 0.8174], ["B", 0.849, 0.7864, 0.7167], ["O", 0.6794, 0.3301, 0.9609], ["O", 0.4905, 0.8015, 0.9178], ["O", 0.4312, 0.3035, 0.7736], ["B", 0.1504, 0.4949, 0.9577], ["O", 0.5718, 0.3872, 0.7193], ["O", 0.4915, 0.9624, 0.9639], ["B", 0.2707, 0.4887, 0.7253], ["Lu", 0.5963, 0.9805, 0.6993], ["Lu", 0.2072, 0.3123, 0.8609], ["O", 0.8482, 0.6486, 0.9599], ["O", 0.8867, 0.3945, 0.6998], ["B", 0.5512, 0.9333, 0.8483], ["O", 0.8152, 0.6086, 0.8989], ["O", 0.1323, 0.8186, 0.8311], ["O", 0.7065, 0.919, 0.6661], ["O", 0.1381, 0.1318, 0.7012], ["B", 0.4192, 0.779, 0.8899], ["Lu", 0.8584, 0.7902, 0.9269], ["Lu", 0.9389, 0.3508, 0.7449], ["O", 0.0329, 0.4869, 0.6599], ["B", 0.0066, 0.0116, 0.8859], ["O", 0.4976, 0.8049, 0.8643], ["Lu", 0.847, 0.4819, 0.9312], ["Lu", 0.2049, 0.0402, 0.9331], ["O", 0.5939, 0.1467, 0.7186], ["Lu", 0.4983, 0.364, 0.8212], ["O", 0.1945, 0.8856, 0.9642], ["O", 0.6195, 0.9303, 0.8226], ["O", 0.8068, 0.2329, 0.8265], ["O", 0.7352, 0.2837, 0.9037], ["O", 0.3073, 0.1861, 0.6625]]}, "definitions": "The barrier for holes is the channel's valence edge less the insulator's, and that for electrons is the insulator's conduction edge less the channel's. By our own rule, the glass's valence edge passes over one filled level for every 20 anions, which in oxides usually puts it 0.2 to 0.7 eV under the highest, and with nitrogen can put it further. Its conduction edge passes over up to as many empty levels that are spread over fewer than ten atoms.", "run_times": ["r²SCAN and HSE06 on the channel's crystal (4 atoms): 11 s on 16 vCPUs (Intel Xeon).", "melt, quench and vibrations of the glass with PET-MAD, 6 runs (110 atoms): 1,332 to 1,595 s each on 4 vCPUs (Intel Xeon).", "r²SCAN relaxation of the glass in the DFT code, 6 runs (110 atoms): 280 to 858 s each on 16 vCPUs (AMD EPYC, Intel Xeon).", "levels of the glass in the DFT code, once with HSE06 and twice with dielectric-dependent PBE0, 6 runs (110 atoms): 381 to 965 s each on 16 vCPUs (AMD EPYC).", "melt and quench of the insulator on the channel with PET-MAD, 10 runs (292 atoms): 625 to 1,617 s each on 16 vCPUs (AMD EPYC, Intel Xeon).", "r²SCAN relaxation of the stack in the DFT code, 10 runs (382 atoms): 405 to 1,463 s each on 16 vCPUs (AMD EPYC, Intel Xeon)."]}